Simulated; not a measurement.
{"formula": "Cu2ZrTeSeS", "space_group": "C2/m", "property": "Bader charges", "method": {"name": "r²SCAN, with Bader's analysis of the density", "program": "our DFT code", "known_error": "In our tests on over 100 crystals, our DFT code's and VASP's mean charges of an element differed by 0.01 e in the median, and by about 0.3 e at most, in perchlorates, where our DFT code's match a calculation with all the electrons."}, "notes": ["Sites are numbered by element in the order of the structure's list, and are given only where an element's atoms differ by 0.05 e or more.", "A Bader charge is not an oxidation state: in a salt it's usually smaller, and in an alloy it also counts how the atoms share the space.", "Our own script averages the atoms' charges, and gives any maximum of the density on a bond between two like atoms of a non-metal or metalloid to those atoms.", "The values leave out spin–orbit coupling.", "The remaining notes are on the crystal's structure and ground state.", "r²SCAN puts Cu's and Ag's filled d levels too high, so such a compound's gap is typically 0.6 to 1.1 eV too narrow, and can close."], "structure": {"cell": {"a": 19.97, "b": 3.934, "c": 7.288, "beta": 103.36}, "sites": [["Cu", "4i", 0.0506, 0, 0.155], ["Cu", "4i", 0.2888, 0, 0.5803], ["Zr", "4i", 0.3604, 0, 0.9678], ["Te", "4i", 0.252, 0, 0.2197], ["Se", "4i", 0.0719, 0, 0.8276], ["S", "4i", 0.4068, 0, 0.6901]], "relaxed_in": "r²SCAN", "starting_structure": "a calculated one from the Open Quantum Materials Database"}, "values": {"mean_charges_e": {"Cu": 0.32, "Zr": 1.89, "Te": -0.76, "Se": -0.91, "S": -0.88}, "charges_of_unlike_sites_e": {"Cu1": 0.4, "Cu2": 0.25}, "mean_basin_volumes_Å3": {"Cu": 14.2, "Zr": 13.9, "Te": 33.6, "Se": 34.0, "S": 28.1}}, "ground_state": {"method": "r²SCAN", "program": "our DFT code", "energy_above_hull_meV_per_atom": 44, "magnetic_order": "none"}, "run_times": {"this_property": ["Our DFT code, r²SCAN single point with Bader charges (12 atoms, 150 k-points): 47 s on 4 vCPUs (AMD EPYC)."]}}